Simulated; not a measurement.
{"formula": "Sr2Ag5In5", "space_group": "Pmmm", "property": "Bader charges", "method": {"name": "r²SCAN, with Bader's analysis of the density", "program": "our DFT code", "known_error": "In our tests on over 100 crystals, our DFT code's and VASP's mean charges of an element differed by 0.01 e in the median, and by about 0.3 e at most, in perchlorates, where our DFT code's match a calculation with all the electrons."}, "notes": ["Sites are numbered by element in the order of the structure's list, and are given only where an element's atoms differ by 0.05 e or more.", "A Bader charge is not an oxidation state: in a salt it's usually smaller, and in an alloy it also counts how the atoms share the space.", "Our own script averages the atoms' charges, and gives any maximum of the density on a bond between two like atoms of a non-metal or metalloid to those atoms.", "Electrons between the atoms, as in an electride, count as an atom's unless the density has a maximum there."], "structure": {"cell": {"a": 4.671, "b": 5.993, "c": 10.239}, "sites": [["Sr", "1a", 0, 0, 0], ["Sr", "1g", 0, 0.5, 0.5], ["Ag", "1d", 0.5, 0, 0.5], ["Ag", "2q", 0, 0, 0.3378], ["Ag", "2r", 0, 0.5, 0.1652], ["In", "1f", 0.5, 0.5, 0], ["In", "4v", 0.5, 0.2508, 0.2604]], "relaxed_in": "r²SCAN", "starting_structure": "a calculated one from the Alexandria database"}, "values": {"mean_charges_e": {"Sr": 1.4, "Ag": -0.46, "In": -0.1}, "charges_of_unlike_sites_e": {"Ag1": -0.39, "Ag2": -0.44, "Ag3": -0.51, "In1": -0.14, "In2": -0.09}, "mean_basin_volumes_Å3": {"Sr": 21.0, "Ag": 23.0, "In": 25.9}}, "ground_state": {"method": "r²SCAN", "program": "our DFT code", "energy_above_hull_meV_per_atom": 26, "magnetic_order": "none"}, "run_times": {"this_property": ["Our DFT code, r²SCAN single point with Bader charges (12 atoms, 336 k-points): 17 s on 16 vCPUs (AMD EPYC)."]}}